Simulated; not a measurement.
{"formula": "MgRu2Zn", "space_group": "P4mm", "property": "orbital make-up of the electronic states", "method": {"name": "r²SCAN, with Löwdin's projections of the states", "program": "our DFT code", "known_error": "In our tests on 61 crystals, our DFT code and VASP agreed within 0.05 eV on a centre and 1 point on a share nine times in ten, but another choice of orbitals often changes a share by 10 to 60% of itself, and typically moves a centre by 0.1 eV, or by 0.3 for an early metal's d and 0.7 for a metal's p."}, "notes": ["Our DFT code projects the states on free atoms' orbitals, made orthogonal by Löwdin's method, and our own script averages over energy, so counts and shares are approximate.", "A shell's centre is the mean energy of the middle 80% of its filled states, over all its element's atoms, and its marks are the means around their 10% and 90% points. Its count includes its share of the bonds, so a formally empty shell has one too.", "In our tests against measurement (in arXiv:1505.05245 and arXiv:2007.11150), r²SCAN put the d states of Zn and Cd 1.6 to 3.2 eV too high.", "Energies are from the Fermi level, and states are counted down to −12 eV, or −17 for Zn 3d. A shell may have gaps between its marks, so its centre is a mean and needn't be a level. Weight in a distant band can pull a mark far out, and the centre too.", "Densities of states are of both spins, and are converged to about 5%, except beside narrow peaks and in dips. Those at the Fermi level are averaged over about 0.1 eV, so beside a steep edge they take in its tail.", "The rest of the states lies in shells that aren't named, such as most elements' outer s, or in no orbital, as between the atoms. Most metals' empty p shells aren't projected on, so their neighbours' counts and shares take in part of that weight."], "values": {"filled_shells": {"Ru 4d": {"electrons_per_atom": 7.5, "centre_eV": -3.15, "lower_mark_eV": -5.3, "upper_mark_eV": -1.1}, "Zn 3d": {"electrons_per_atom": 10.0, "centre_eV": -7.9, "lower_mark_eV": -8.2, "upper_mark_eV": -7.4}}, "states_at_the_fermi_level_per_eV_per_atom": 0.31, "mean_states_per_eV_per_atom_in_ranges_from_the_fermi_level": {"−1.5 to 0 eV": 0.46, "−0.3 to 0 eV": 0.17, "0 to 0.3 eV": 1.06, "0 to 1.5 eV": 0.82}, "shares_at_the_fermi_level_percent": {"Ru 4d": 88, "the rest": 12}, "states_at_the_fermi_level_per_eV_per_atom_of_its_element": {"Ru 4d": 0.54, "Zn 3d": 0.003}}, "structure": {"cell": {"a": 2.93, "c": 6.751}, "sites": [["Mg", "1a", 0, 0, 0], ["Ru", "1a", 0, 0, 0.4898], ["Ru", "1b", 0.5, 0.5, 0.2609], ["Zn", "1b", 0.5, 0.5, 0.7237]], "relaxed_in": "r²SCAN", "starting_structure": "a calculated one from the Alexandria database"}, "ground_state": {"method": "r²SCAN", "program": "our DFT code", "energy_above_hull_meV_per_atom": 89, "magnetic_order": "none"}, "notes_on_the_results": {"notes": ["Within 1.5 eV of the Fermi level the density of states, per eV and atom and averaged over about 0.1 eV, is highest (1.31) at +0.25 eV. It stays above half of that from +0.08 to +0.88 eV. Within 1.5 eV of the Fermi level it is lowest (0.17) at −0.15 eV."]}, "run_times": {"this_property": ["Our DFT code, r²SCAN single point with density of states (4 atoms, 864 k-points, 4,840-point k-mesh for the density of states): 68 s on 4 vCPUs (Intel Xeon)."]}}